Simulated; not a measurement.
{"formula": "Ca2SnBr6", "space_group": "P-31m", "property": "lattice thermal conductivity", "of": {"temperature_K": 300}, "method": {"name": "the phonons' Boltzmann equation with three-phonon, four-phonon and isotope scattering, and wave-like tunnelling between branches, on forces from r²SCAN+rVV10", "program": "The DFT code, phono3py 4.13 and FourPhonon 1.3, with our own scripts for the force constants", "known_error": "In our test of r²SCAN+rVV10 near 300 K on 14 crystals of layers or chains, and none of molecules, it was typically a factor of 1.4 from the measured value, and mostly too high."}, "notes": ["The crystal is taken as perfectly ordered, and any mixing of its elements on one kind of site, as in a solid solution, would usually lower the conductivity, and greatly if their masses differ widely.", "The conductivity is a mean over directions, for the perfect lattice as it is at 0 K, whether or not that survives to this temperature.", "The force constants were fitted to the forces in 100 randomly displaced supercells, with Born charges found by perturbation theory with r²SCAN.", "Across weak bonds the value is the least sure: in three layered crystals, other random supercells moved it by 11 to 24%, and the ratio of the best direction to the worst by up to 37%.", "The strongest bonds set the cubic forces' share, which says little of a loosely held atom.", "The carriers' medians are weighted by the heat that each mode carries, and that of the free path needn't be the product of the other two. These medians follow whichever modes still carry the heat, so more scattering can raise them.", "The carriers' speed along a direction is only its part that way, and the figures that name no direction are of the mean.", "Branches are counted from the lowest at each wavevector.", "The phonons' mesh has 1,331 wavevectors, and a listed mode's share of the heat is that of all its equivalent wavevectors together. The modes nearest Γ also stand for the longer waves that the mesh misses, so their shares, and those of the lowest frequencies, depend on the mesh. The four-phonon rates are sampled at random, so the lifetime and share of a mode that is scattered mostly that way can be far off.", "Tunnelling between branches is in the conductivity, and is left out of the shares of the heat and of the medians.", "Wavevectors q are in the reciprocal axes of the conventional cell.", "The values leave out spin–orbit coupling.", "The remaining notes are on the crystal's structure and ground state.", "The gap of a halide in r²SCAN+rVV10 is typically 25 to 35% too narrow, by our tests."], "caution": "Some of these results are doubtful; see the notes after them.", "values": {"conductivity_W_per_m_K": 0.93, "conductivity_by_axis_W_per_m_K": {"a": 1.2, "b": 1.2, "c": 0.4}, "isotopically_pure_conductivity_W_per_m_K": 0.93, "conductivity_in_100_nm_grains_W_per_m_K": 0.81, "conductivity_by_axis_within_one_100_nm_grain_W_per_m_K": {"a": 1.0, "b": 1.0, "c": 0.35}, "frequency_below_which_heat_is_carried_in_100_nm_grains_cm-1": {"50%": 36, "90%": 86}, "percent_of_heat_by_the_lowest_three_branches_in_100_nm_grains": 48, "lattice_thermal_diffusivity_mm2_per_s": 0.76, "isochoric_heat_capacity_MJ_per_m3_K": 1.23, "heat_carriers": {"median_free_path_nm": 7.6, "median_speed_km_per_s": 1.4, "median_lifetime_ps": 5.4, "percent_of_heat_capacity_that_carries_half_the_heat": 2.8}, "heat_carriers_along_the_best_direction": {"median_speed_km_per_s": 1.2, "median_lifetime_ps": 5.3, "percent_of_heat_capacity_that_carries_half_the_heat": 1.7}, "heat_carriers_along_the_worst_direction": {"median_speed_km_per_s": 0.73, "median_lifetime_ps": 6.0, "percent_of_heat_capacity_that_carries_half_the_heat": 1.3}, "frequency_below_which_heat_is_carried_cm-1": {"50%": 32, "90%": 78}, "percent_of_heat_by_frequency_cm-1": {"0 to 20": 26, "20 to 40": 36, "40 to 60": 16, "60 to 80": 12, "80 to 100": 3, "100 to 120": 3, "over 120": 4}, "percent_of_heat_by_branch": {"1": 14, "2": 23, "3": 16, "4": 17, "5": 5, "6": 6, "7 to 27": 19}, "modes_that_carry_the_most_heat": [{"branch": 2, "at": "q = (1/11, 0, 0)", "equivalent_wavevectors": 6, "frequency_cm-1": 9, "speed_km_per_s": 2.0, "lifetime_ps": 65, "percent_of_heat": 3.5}, {"branch": 2, "at": "q = (1/11, 0, 1/11)", "equivalent_wavevectors": 12, "frequency_cm-1": 10, "speed_km_per_s": 1.8, "lifetime_ps": 40, "percent_of_heat": 3.2}, {"branch": 1, "at": "q = (1/11, 0, 1/11)", "equivalent_wavevectors": 12, "frequency_cm-1": 10, "speed_km_per_s": 1.4, "lifetime_ps": 40, "percent_of_heat": 2.0}, {"branch": 3, "at": "q = (1/11, 0, 0)", "equivalent_wavevectors": 6, "frequency_cm-1": 15, "speed_km_per_s": 3.1, "lifetime_ps": 13, "percent_of_heat": 1.8}, {"branch": 2, "at": "q = (2/11, −1/11, 1/11)", "equivalent_wavevectors": 6, "frequency_cm-1": 14, "speed_km_per_s": 1.7, "lifetime_ps": 52, "percent_of_heat": 1.6}, {"branch": 4, "at": "q = (2/11, 0, 1/11)", "equivalent_wavevectors": 12, "frequency_cm-1": 31, "speed_km_per_s": 2.8, "lifetime_ps": 9.3, "percent_of_heat": 1.4}, {"branch": 4, "at": "q = (1/11, 1/11, 1/11)", "equivalent_wavevectors": 6, "frequency_cm-1": 26, "speed_km_per_s": 2.9, "lifetime_ps": 17, "percent_of_heat": 1.4}, {"branch": 4, "at": "q = (1/11, 1/11, 0)", "equivalent_wavevectors": 6, "frequency_cm-1": 26, "speed_km_per_s": 3.1, "lifetime_ps": 13, "percent_of_heat": 1.3}], "heat_capacity_weighted_anharmonic_linewidth_percent_of_frequency": 4.2, "cubic_forces_at_classical_thermal_displacements_percent_of_harmonic": 26, "four_phonon_percent_of_heat_carrying_phonons_scattering": 18, "tunnelling_percent_of_conductivity": 14}, "structure": {"cell": {"a": 7.381, "c": 6.247}, "sites": [["Ca", "2c", "1/3", "2/3", 0], ["Sn", "1a", 0, 0, 0], ["Br", "6k", 0.3425, 0, 0.2531]], "relaxed_in": "r²SCAN+rVV10", "starting_structure": "a calculated one from the Alexandria database"}, "ground_state": {"method": "r²SCAN+rVV10", "program": "dft", "energy_above_hull_meV_per_atom": 14, "magnetic_order": "none"}, "notes_on_the_results": {"notes": ["The conductivity would be 24% higher without four-phonon scattering, and unchanged in the relaxation-time approximation.", "Our own correction for the longest sound waves, which phono3py's mesh samples poorly, gives 6% of the conductivity.", "The grains' walls are taken to scatter every phonon. The conductivity in grains includes 0.13 W/(m K) of tunnelling, which was calculated again with the walls' scattering added to the modes' widths. The values by axis within one grain include tunnelling.", "Tunnelling isn't calculated again for the mean values without four-phonon scattering and with one isotope of each element, but is held at 0.13 W/(m K).", "By the fitted force constants, the lowest optical mode at Γ is 14 cm⁻¹, with 72% of its kinetic energy on Br and 22% on Sn; and the lowest mode of the waves that double the cell, at L, is 20 cm⁻¹, with 65% of its kinetic energy on Br and 35% on Sn. Under 40 cm⁻¹ the fit can be off by tens of cm⁻¹, and can hide a weak instability. A mode can be low because its atoms are heavy, so these shares needn't show which atom is held most loosely.", "At 300 K its phonons are strongly damped. Heat then also shifts their frequencies, which is left out, and can change the value by a third or more.", "A separate calculation of its harmonic spectrum, by frozen waves, found no imaginary mode at its own wavevectors."]}, "run_times": {"this_property": ["Drawing of randomly displaced supercells: 1 s on 4 vCPUs (AMD EPYC).", "r²SCAN+rVV10 single point, 68 runs: from 8 s (27 atoms, 4 k-points) to 41 s (36 atoms, 4 k-points) on 4 vCPUs, summing to 25 min.", "r²SCAN+rVV10 single point, 36 runs: from 4 s (27 atoms, 2×2×2 k-mesh) to 18 s (45 atoms, 4 k-points) on 16 vCPUs, summing to 4.7 min.", "r²SCAN DFPT permittivity and Born charges with their ground state (9 atoms, 36 k-points, further k-points of its own for the field's response): 37 s on 4 vCPUs (Intel Xeon).", "phono3py and FourPhonon, phonon Boltzmann transport with three-phonon scattering and randomly sampled four-phonon processes, after a fit of force constants to given forces (9 atoms, 1,331 three-phonon q-points): 3.9 min on 16 vCPUs (AMD EPYC).", "Together these used 4.0 vCPU-hours."]}}